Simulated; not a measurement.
{"film": "Al3Ti", "face": "Al₃Ti(110)", "precursor": "TiBr4", "co_reactants": ["AlCl3", "H2"], "about": "A calculated cycle of thermal atomic layer deposition (ALD), in growth on one face of the film itself, so it says nothing of nucleation on another material. Its values are calculated, and use a measurement only where they say so. The precursor and the process may never have been tried, and volatility wasn't calculated. * marks an adsorbed species, (g) a gas and (s) a solid. Formulas show which atoms are joined, and no multiple bonds.", "caveat": "In rev-vdW-DF2's tests of this slab with Cl, CO and an adatom, a finer k-mesh than the energies' moved an energy of adsorption by up to 0.03 eV (1.9%), a wider cell (where the site was the same) by 0.007 eV (0.5%), and more held layers by 0.07 eV (4.5%), where the percentages are of those energies' mean size.", "series": ["Thermal ALD on Al₃Ti(110) with AlCl3 and then H2, in which the metal's precursor changes", "Thermal ALD on Al₃Ti(110) from TiBr4, in which the co-reactant changes", "Thermal ALD from TiBr4 and AlCl3 and then H2, in which the film or its face changes"], "conditions": "TiBr4 at 10 Pa for 2 s, then AlCl3 at 100 Pa for 10 s, then H2 at 100 Pa for 10 s, each followed by 5 s in vacuum. Single AlCl3 units are in equilibrium with larger molecules, which are taken to land as such units with no barrier.", "method": {"slab": "The slab was cut from the crystal at rev-vdW-DF2's lattice (a = 3.833, c = 8.610 Å), and is 8.1 Å thick, with its lowest 57% of atoms held and Al outermost. In rev-vdW-DF2 it had the lowest surface energy of 23 endings of 9 low-index faces that aren't polar, each in its smallest cell, at chemical potentials midway between those of the film's equilibria with its two neighbouring solids.", "dft": "Plane-wave PAW DFT in our DFT code. Each adsorbed fragment and each step was calculated alone on a slab about 11 to 14 Å wide. Learned potentials proposed poses and paths, and rev-vdW-DF2 gave the structures and the adsorbates' harmonic vibrations. r²SCAN+rVV10, optB88-vdW and RPBE are single points on those. optB88-vdW is close kin to rev-vdW-DF2, so their agreement shows little. RPBE has no dispersion, and can leave a molecule unbound on those structures, which acts as a false barrier to its landing, so its kinetics means little for bulky precursors.", "network": "The steps were listed by rule: the loss of each ligand, the scissions of small fragments, chosen transfers of H and of ligands, and the ways to volatile products. A step outside that list may be faster. A metal complex or silane that any of our cycles doses is taken only in the pose in which it lands, even where a step makes it on the face. Some have a form that is lower by 0.2 to about 2 eV, so such a step can be far too slow. The co-reactant by itself runs on all this cycle's steps, which depend on the precursor's ligands, so its own deposit, and whether growth counts as self-limited, can differ greatly between cycles on one face.", "rates": "Harmonic transition-state theory, on the adsorbates' own modes less a saddle's lowest, with those under 50 cm⁻¹ raised to that, and ideal gases with their full entropy. There's no tunnelling, and equivalent paths count once. Diffusion and a molecule's landing in its adsorbed state are assumed to have no barrier. An atom joins or leaves a solid, with no barrier, as a bare adatom. On a flat face a lone one usually lies well above the solid, so the last ligand may leave more easily at a real step or island. A metal atom can also do so with one of the face's O, as at a kink, and in a further run with one halogen. Either can give etching, which may or may not be real. Where DFT's layers of a compound film's own elements, or of Al or Zn, gather into islands, atoms also pass straight between those and the solids, which can speed etching as well as growth, though a step's values are a lone adatom's. Other atoms first have to leave theirs.", "simulation": "Our own mean-field rate equations, with 15 sites a nm² and nothing fitted to measurements, ran from the clean face for up to 100 cycles. Residues can go on building up for thousands, so even a growth that isn't marked as still changing may later fall, or stop. By-products never return, one with a metal, Si or B but no C or H leaves no faster than its vapour pressure in that functional allows (where it isn't also a reactant, and the calculated solids and 100 Pa of O2 can make it up; RPBE's is often many powers of ten above the others', and can give false etching), and the face keeps its structure. In a cycle, residues stay on top and block the face, and a solid that their chemical potentials favour is only noted. The precursor was also run by itself, on the steps that all its cycles on this face share, and once more with its metal's carbides, nitrides, oxides and phosphides free to grow and one atomic layer of the film within reach. Any carbon of its own can also become graphite, with no barrier, in a third such run, and in no other. In those three its own O, and its N except on a nitride, are crowded as its other fragments are. No other solid has a surface of its own, so the model can miss the growth of an oxide that ends a real window. The cycles ended sooner only where they repeated exactly, or were very slow to integrate. Any others are marked as still changing if their deposit varied by over 5% plus 0.005 atoms a nm² in the last 30, unless they swing. A swing's mean can depend on the time steps. The metal and each calculated compound of the film's two elements can grow, with no barrier to nucleation or to mixing, though a bare metal atom reaches a compound only through its pure solid, and one atomic layer of the earlier film can react in each cycle, or in the whole of a reactant's run by itself. Many windows rest on that depth. Bare foreign adatoms that are under 1e-20 a site name no solid, unless the face also holds islands of them, or bare carbon chains.", "crowding": "A fragment's binding weakens as in DFT's layers of it, or of one with the same two or more atoms other than H, and steeply beyond the densest, which a small cell can make too sharp for a large ligand. Any other, and NH3, is raised by the layer's spreading pressure times its van der Waals footprint, and if it's volatile by at most its binding. Any attraction in DFT's layers is left out, unless single atoms gather into islands. A gas with a calculated vapour pressure counts as volatile above 1e-4 Pa, a sharp switch that can itself start or stop the growth. Only this cycle's own layers lend their curves, so another cycle on this face may crowd the same fragment differently. A molecule that may lie on top of the layer takes almost no room, so one that evaporates slowly can pile up past a layer. A metal complex's saddle is raised as its reactants are, and any other by the mean of its two sides. There are no hydrogen bonds between unlike species, so NH3 and H2O are hindered too much. In 5678 of our rev-vdW-DF2 calculations of a fragment or a saddle in a layer of another, made after this rule was chosen, the mean rise was 0.52 eV, and 0.80 eV by this rule, whose mean error was 0.50 eV (77% of the rises' mean size). 40% of those layers were of O, CO, Cl or F, and 75% on pure metals. A full layer can jam, since a step's products need their whole size in it, which can give a false lack of growth. Growth can be very sensitive to those sizes: making one residue 7% smaller cut one cycle's a hundredfold, and giving fragments that differ only in H their own sizes, in place of one, moved some onsets by over 200 K, in several functionals alike. The model also assumes that H crowds only H, that bare metal atoms crowd only each other, that a co-reactant's own O, N, halogen, Si, B, Al or Zn species crowd only each other (but for O beside a halide or oxide precursor), and that all the rest crowd each other. In DFT's layers those groups do crowd each other. The assumption stands in for a real layer's defects and for reactions on top of it, so the groups' amounts can add up to more than a real face holds. One further run has a single group."}, "checks_against_measurements": ["This model missed our pass mark against published processes (70% of each outcome right, and temperatures within 50 K, better than guessing their median and 75% in order). So did an earlier version, whose cases guided its changes. It ran at its own doses, on flat faces, and is fitted to no case, but wasn't built blind to any. Growth counted, self-limited or not, at any temperature that the paper tried, unless one foreign solid stayed favoured. The figures are rev-vdW-DF2's. Its new cases are too few for a pass. Of 6 processes that grew the metal, it grew it in 3, but all of those are just old cases with one more dose. In 6 that grew an oxide or a nitride, it grew no metal, but nothing else either. For 7 precursors, its temperatures of decomposition were a mean 219 K from the published ones (42% of the absolute temperature; +162 K with its sign), or 120 K (23%; +40 K) if their carbon can become graphite, against 85 K for guessing their median. Many of the published ones are only upper bounds, and one is disputed. On the old cases, which are no test of the changes, it grew the metal in 19 of the 24 that did (RPBE in 4, and rev-vdW-DF2 in 2 if every adsorbate crowds every other), and wrongly in 3 of the 11 that didn't. It was off by 78 K (16%; +58 K) in 18 lowest reported temperatures of growth, against 47 K for guessing, and by 267 K (50%; +255 K) in 8 of decomposition, or 126 K (24%; +37 K) with graphite, against 86 K. Temperatures outside 50 to 650 °C count as those ends, and without graphite 9 of the 15 precursors didn't decompose below 650 °C. Most of the processes that grew the metal burn the ligands of Ru, Rh or Ir, and none confirms the model's growth from a chloride, or of a silicide or an aluminide.", "Against the tabulated enthalpies of 26 whole reactions of 12 precursors (halides, carbonyls and RuO₄), for each molecule of precursor, the mean absolute error was 1.57 eV (47% of the mean size) in rev-vdW-DF2, 1.59 (47%) in r²SCAN+rVV10, 1.94 (57%) in optB88-vdW and 1.76 (52%) in RPBE. Every one was too far uphill in every method, so the methods' spread doesn't show this error. VASP repeated three of them in all but RPBE, and was a further 0.05 to 0.36 eV uphill (2% to 13% of the error). In rev-vdW-DF2, 93 differences between them of over 0.3 eV (5.1 on average) were 15% off, and 95% had the right sign. So rev-vdW-DF2 missed our pass mark (0.5 eV and 15%). For 3 that burn two precursors' ligands, the mean absolute error was 5.53 eV (8.9% of the mean size) in rev-vdW-DF2, 4.46 (7.1%) in r²SCAN+rVV10, 5.67 (9.1%) in optB88-vdW and 4.88 (7.8%) in RPBE. So rev-vdW-DF2 missed our pass mark (the same).", "Against 15 barriers of small molecules on Ru, Rh, Ir and NiAl, derived from measurements (three are those of functionals that match molecular beams, one of them RPBE), the mean absolute error was 0.41 eV (46% of the mean size) in rev-vdW-DF2, 0.50 (55%) in r²SCAN+rVV10, 0.35 (39%) in optB88-vdW and 0.16 (18%) in RPBE. On average rev-vdW-DF2 put the 7 from the gas 0.56 eV (77%) too low, the 5 splittings on the surface 0.29 eV (31%) too low and the 3 recombinations 0.28 eV (22%) too high. In rev-vdW-DF2, 29 differences between them of over 0.2 eV (0.87 on average) were 58% off, and 86% had the right sign. So rev-vdW-DF2 missed our pass mark (0.2 eV and 25%, with differences under 50% off and 85% right in sign). RPBE met it. Trends between faces are barely tested. No measured case had a halogen, a precursor or a large ligand, or was on Mo or a silicide.", "Against 9 binding energies of H, O and small molecules on Ru, Rh and Ir, derived from measurements, the mean absolute error was 0.33 eV (29% of the mean size) in rev-vdW-DF2, 0.49 (43%) in r²SCAN+rVV10, 0.33 (29%) in optB88-vdW and 0.29 (25%) in RPBE. In rev-vdW-DF2, all of them were too strong. RPBE's error is mostly that of NH₃ and two alkanes, which it binds too weakly or not at all. In rev-vdW-DF2, 7 differences between them of over 0.2 eV (0.61 on average) were 25% off, and 100% had the right sign. So rev-vdW-DF2 missed our pass mark (0.2 eV and 25%, with differences under 50% off and 85% right in sign). Trends between faces are barely tested. No measured case had a halogen, a precursor or a large ligand, or was on Mo or a compound."], "this_network": {"fragments": 37, "steps": {"with a saddle": 43, "with no saddle on their lowest proposed path": 4, "with an estimated top": 2, "dropped, since a fragment of theirs falls apart by itself": 2}, "layers": 6}, "how_steps_are_given": "Each functional's list is the reaction energy and the barrier (electronic, in eV), and log10 of the rate constant per second at 200, 300 and 400 °C. All are for the bare face, and count from reactants that lie apart, so crowding changes them. A rate is the constant times each reactant's coverage, and a landing's is for one site at its dose's pressure. The bonds and the prefactor are rev-vdW-DF2's, and the prefactor goes with the electronic barrier at 300 °C. The lists of fastest steps rank only scissions, chosen transfers and desorption, and not additions or most other reverse steps, which may be faster.", "cycle": {"simulation": "rev-vdW-DF2's at 400 °C", "outcome": "etching; a dose converts or removes nearly all of the main solid within reach, so the amounts may depend on that assumed depth", "route": "A closed route for one unit of film, which doesn't run at any useful rate. It's pieced together from the commonest steps in any of that simulation's cycles, with a preference for taking up a co-reactant and for ordinary by-products.", "net": {"reaction": "TiBr4(g) + 7/2 [AlCl3]2(g) + 13/2 H2(g) → Al3Ti(s) + 4 AlBrCl2(g) + 13 HCl(g)", "electronic energy, and free energy at 200, 300 and 400 °C with each gas at 1 bar, in eV": {"rev-vdW-DF2": [16.72, 12.05, 11.12, 10.2], "r²SCAN+rVV10": [17.8, 13.13, 12.2, 11.28], "optB88-vdW": [17.97, 13.31, 12.37, 11.45], "RPBE": [15.05, 10.38, 9.44, 8.52]}, "agreement": "The functionals agree on the sign at 300 °C, where they differ by up to 2.93 eV, or 26% of its mean size.", "by_other_methods": {"about": "Enthalpy at 298 K, partly from measurement. The gases and the solid's free atoms are in each method, in Gaussians, with rev-vdW-DF2's vibrations. The atoms condense by their elements' measured enthalpies of sublimation (CRC Handbook, 2000), and a compound forms from its elements in rev-vdW-DF2. It has no spin–orbit coupling, whose lowering of a heavy atom would put deposition further downhill. No rate or simulation uses it. Against the tabulated enthalpies of 12 reductions of gaseous halides and oxides by H₂, the mean absolute error was 0.46 eV (20% of the mean size) in ωB97M-V, 0.55 (23%) in ωB97M(2) and 0.35 (15%) in CCSD(T). So ωB97M-V missed our pass mark (0.5 eV and 15%). On the 26 reactions by which the slabs' methods were checked, the mean absolute error was 0.72 eV (21% of the mean size) in ωB97M-V, 0.85 (25%) in ωB97M(2) and 0.32 (9.4%) in CCSD(T). On the 3 that burn ligands, the mean absolute error was 1.68 eV (2.7% of the mean size) in ωB97M-V, 1.68 (2.7%) in ωB97M(2) and 0.32 (2.1%) in CCSD(T) (on the 1 that gave a value). No scored case had Rh or Ir.", "enthalpy_at_25_°C_eV": {"CCSD(T)": 16.76, "ωB97M-V": 16.23, "ωB97M(2)": 16.66}}}, "doses": [{"dose": "TiBr4", "sum": "TiBr4(g) → Ti(s) + 4 Br*", "steps": [{"step": "TiBr4(g) → TiBr4*", "rev-vdW-DF2": [-2.3, 0.0, 3.6, 3.6, 3.5], "r²SCAN+rVV10": [-2.47, 0.0, 3.6, 3.6, 3.5], "optB88-vdW": [-2.31, 0.0, 3.6, 3.6, 3.5], "RPBE": [-1.0, 0.0, 3.6, 3.6, 3.5]}, {"step": "TiBr4* → TiBr3* + Br*", "note": "Its lowest proposed path had no saddle. Any further barrier is the height of a pose on that path over the lowest one.", "rev-vdW-DF2": [0.18, 0.28, 10.8, 11.4, 11.9], "r²SCAN+rVV10": [0.13, 0.24, 11.2, 11.8, 12.2], "optB88-vdW": [0.18, 0.27, 10.9, 11.5, 11.9], "RPBE": [0.01, 0.21, 11.6, 12.1, 12.4], "log10_prefactor": 13.9}, {"step": "TiBr3* → TiBr2* + Br*", "note": "Its lowest proposed path had no saddle. Any further barrier is the height of a pose on that path over the lowest one.", "rev-vdW-DF2": [0.2, 0.27, 10.5, 11.1, 11.5], "r²SCAN+rVV10": [0.2, 0.26, 10.6, 11.2, 11.6], "optB88-vdW": [0.2, 0.26, 10.6, 11.2, 11.6], "RPBE": [0.09, 0.21, 11.2, 11.6, 12.0], "log10_prefactor": 13.5}, {"step": "TiBr2* → TiBr* + Br*", "rev-vdW-DF2": [0.6, 0.73, 4.7, 6.1, 7.0], "r²SCAN+rVV10": [0.54, 0.68, 5.3, 6.5, 7.4], "optB88-vdW": [0.59, 0.72, 4.8, 6.1, 7.1], "RPBE": [0.37, 0.55, 6.6, 7.6, 8.3], "bonds_at_the_saddle": "Ti–Br 3.49 Å", "log10_prefactor": 12.5}, {"step": "TiBr* → Ti* + Br*", "rev-vdW-DF2": [0.86, -0.3, 2.0, 3.5], "r²SCAN+rVV10": [0.97, 1.27, -0.9, 1.4, 3.1], "optB88-vdW": [0.87, 1.22, -0.4, 1.9, 3.5], "RPBE": [1.0, 1.31, -1.4, 1.1, 2.8], "bonds_at_the_saddle": "Ti–Br 4.88 Å", "log10_prefactor": 12.6}, {"step": "Ti* → Ti(s)", "reaction_energy_eV": {"rev-vdW-DF2": -0.8, "r²SCAN+rVV10": -0.58, "optB88-vdW": -0.79, "RPBE": -0.67}}]}, {"dose": "AlCl3", "sum": "Ti(s) + 7/2 [AlCl3]2(g) + 4 Br* → Al3Ti(s) + 4 AlBrCl2(g) + 13 Cl*", "steps": [{"step": "[AlCl3]2(g) → 2 AlCl3*", "times": "7/2", "rev-vdW-DF2": [-2.87, 0.0, 4.6, 3.9, 2.5], "r²SCAN+rVV10": [-2.85, 0.0, 4.7, 4.5, 3.7], "optB88-vdW": [-2.8, 0.0, 4.7, 4.1, 2.8], "RPBE": [-1.52, 0.0, 2.6, 1.1, 0.0]}, {"step": "AlCl3* → AlCl2* + Cl*", "times": "7", "rev-vdW-DF2": [0.2, 0.24, 10.2, 10.7, 11.0], "r²SCAN+rVV10": [0.23, 0.29, 9.7, 10.3, 10.6], "optB88-vdW": [0.22, 0.26, 10.1, 10.6, 10.9], "RPBE": [0.14, 0.25, 10.2, 10.6, 11.0], "bonds_at_the_saddle": "Al–Cl 3.10 Å", "log10_prefactor": 12.8}, {"step": "AlCl2* + Br* → AlBrCl2*", "times": "4", "rev-vdW-DF2": [-0.14, 0.02, 11.8, 11.8, 11.8], "r²SCAN+rVV10": [-0.16, 0.03, 11.7, 11.7, 11.8], "optB88-vdW": [-0.15, 0.02, 11.8, 11.8, 11.8], "RPBE": [-0.05, 0.1, 10.9, 11.1, 11.2], "bonds_at_the_saddle": "Al–Br 3.08 Å", "log10_prefactor": 12.0}, {"step": "AlBrCl2* → AlBrCl2(g)", "times": "4", "rev-vdW-DF2": [2.12, 2.12, -4.7, -1.0, 1.6], "r²SCAN+rVV10": [2.19, 2.19, -5.5, -1.6, 1.1], "optB88-vdW": [2.1, 2.1, -4.5, -0.8, 1.8], "RPBE": [1.23, 1.23, 4.7, 6.8, 8.2], "log10_prefactor": 17.6}, {"step": "AlCl2* → AlCl* + Cl*", "times": "3", "rev-vdW-DF2": [0.34, 0.36, 8.8, 9.5, 10.0], "r²SCAN+rVV10": [0.4, 8.5, 9.2, 9.7], "optB88-vdW": [0.34, 0.36, 8.9, 9.5, 10.0], "RPBE": [0.27, 0.33, 9.1, 9.8, 10.2], "bonds_at_the_saddle": "Al–Cl 3.19 Å", "log10_prefactor": 12.7}, {"step": "AlCl* → Al* + Cl*", "times": "3", "rev-vdW-DF2": [0.28, 0.68, 5.3, 6.5, 7.4], "r²SCAN+rVV10": [0.83, 3.6, 5.2, 6.3], "optB88-vdW": [0.28, 0.67, 5.4, 6.6, 7.5], "RPBE": [0.33, 0.73, 4.8, 6.1, 7.1], "bonds_at_the_saddle": "Al–Cl 2.77 Å", "log10_prefactor": 12.5}, {"step": "3 Ti(s) + Al* → Ti3Al(s)", "times": "1/3", "reaction_energy_eV": {"rev-vdW-DF2": -1.16, "r²SCAN+rVV10": -1.32, "optB88-vdW": -1.14, "RPBE": -1.13}}, {"step": "1/8 Ti3Al(s) + Al* → 3/8 Al3Ti(s)", "times": "8/3", "reaction_energy_eV": {"rev-vdW-DF2": -0.49, "r²SCAN+rVV10": -0.57, "optB88-vdW": -0.46, "RPBE": -0.47}}]}, {"dose": "H2", "sum": "13/2 H2(g) + 13 Cl* → 13 HCl(g)", "steps": [{"step": "H2(g) → H2*", "times": "13/2", "rev-vdW-DF2": [-0.05, 0.0, 5.8, 5.7, 5.7], "r²SCAN+rVV10": [-0.05, 0.0, 5.8, 5.7, 5.7], "optB88-vdW": [-0.06, 0.0, 5.8, 5.7, 5.7], "RPBE": [0.01, 0.01, 5.8, 5.7, 5.7]}, {"step": "H2* → 2 H*", "times": "13/2", "note": "Its top is the highest of several saddles.", "rev-vdW-DF2": [-0.25, 0.45, 5.3, 6.2, 6.7], "r²SCAN+rVV10": [-0.32, 0.46, 5.3, 6.2, 6.7], "optB88-vdW": [-0.21, 0.47, 5.2, 6.0, 6.6], "RPBE": [0.02, 0.55, 4.3, 5.3, 6.0], "bonds_at_the_saddle": "H–H 0.78 Å", "log10_prefactor": 10.2}, {"step": "Cl* + H* → HCl*", "times": "13", "rev-vdW-DF2": [1.32, 1.48, -1.5, 1.1, 3.0], "r²SCAN+rVV10": [1.41, 1.61, -2.8, 0.0, 2.1], "optB88-vdW": [1.36, 1.55, -2.2, 0.6, 2.5], "RPBE": [1.08, 1.4, -0.7, 1.8, 3.6], "bonds_at_the_saddle": "Cl–H 1.51 Å", "log10_prefactor": 14.2}, {"step": "HCl* → HCl(g)", "times": "13", "rev-vdW-DF2": [0.25, 0.25, 11.3, 11.6, 11.8], "r²SCAN+rVV10": [0.24, 0.24, 11.4, 11.7, 11.9], "optB88-vdW": [0.27, 0.27, 11.1, 11.4, 11.7], "RPBE": [0.03, 0.03, 13.0, 13.1, 13.1], "log10_prefactor": 13.8}]}]}, "competing_reactions": {"fastest_steps_of_each_reactant_and_ligand": {"TiBr4*": [{"step": "TiBr4* → TiBr3* + Br*", "values": "as above"}, {"step": "TiBr4* + AlCl2* → AlBrCl2* + TiBr3*", "rev-vdW-DF2": [0.05, 0.25, 9.7, 10.1, 10.5], "r²SCAN+rVV10": [-0.03, 0.22, 9.9, 10.3, 10.6], "optB88-vdW": [0.03, 0.24, 9.8, 10.2, 10.5], "RPBE": [-0.04, 8.6, 9.2, 9.7], "bonds_at_the_saddle": "Ti–Br 3.25 Å, Br–Al 2.53 Å", "log10_prefactor": 12.3}, {"step": "TiBr4* + Al* → TiBr3* + AlBr*", "rev-vdW-DF2": [-0.03, 0.56, 7.3, 8.3, 9.1], "r²SCAN+rVV10": [-0.15, 0.61, 6.8, 7.9, 8.7], "optB88-vdW": [-0.04, 0.54, 7.5, 8.5, 9.2], "RPBE": [-0.26, 0.47, 8.2, 9.1, 9.7], "bonds_at_the_saddle": "Ti–Br 4.51 Å, Br–Al 3.06 Å", "log10_prefactor": 13.2}, {"step": "TiBr4* → TiBr4(g)", "rev-vdW-DF2": [2.3, 2.3, -6.4, -2.3, 0.5], "r²SCAN+rVV10": [2.47, 2.47, -8.2, -3.8, -0.7], "optB88-vdW": [2.31, 2.31, -6.5, -2.4, 0.5], "RPBE": [1.0, 1.0, 7.5, 9.1, 10.3], "log10_prefactor": 17.9}], "AlCl3*": [{"step": "AlCl3* → AlCl2* + Cl*", "values": "as above"}, {"step": "TiBr4* + AlCl3* → AlBrCl3* + TiBr3*", "rev-vdW-DF2": [0.95, 0.98, 2.6, 4.4, 5.7], "r²SCAN+rVV10": [0.96, 1.08, 1.6, 3.5, 5.0], "optB88-vdW": [0.82, 1.0, 2.4, 4.2, 5.6], "RPBE": [0.62, 1.11, 1.2, 3.3, 4.7], "bonds_at_the_saddle": "Ti–Br 4.48 Å, Br–Al 2.92 Å", "log10_prefactor": 13.0}, {"step": "AlCl3* → AlCl3(g)", "rev-vdW-DF2": [2.06, 2.06, -4.8, -1.2, 1.4], "r²SCAN+rVV10": [2.14, 2.14, -5.7, -1.9, 0.8], "optB88-vdW": [2.05, 2.05, -4.6, -1.0, 1.5], "RPBE": [1.22, 1.22, 4.2, 6.3, 7.7], "log10_prefactor": 17.0}], "H2*": [{"step": "H2* → H2(g)", "rev-vdW-DF2": [0.05, 0.05, 11.3, 11.2, 11.1], "r²SCAN+rVV10": [0.05, 0.05, 11.3, 11.2, 11.2], "optB88-vdW": [0.06, 0.06, 11.1, 11.1, 11.0], "RPBE": [-0.01, 0.0, 11.9, 11.8, 11.6], "log10_prefactor": 11.7}, {"step": "H2* → 2 H*", "values": "as above"}, {"step": "H2* + Br* → HBr* + H*", "note": "Its top is the highest of several saddles.", "rev-vdW-DF2": [1.16, 1.32, -3.4, -1.2, 0.4], "r²SCAN+rVV10": [1.19, 1.37, -3.9, -1.6, 0.0], "optB88-vdW": [1.22, 1.41, -4.4, -2.0, -0.3], "RPBE": [1.23, 1.47, -5.0, -2.4, -0.7], "bonds_at_the_saddle": "H–H 1.39 Å, H–Br 1.54 Å", "log10_prefactor": 10.5}]}, "the_precursor_alone": {"about": "One dose and purge of the precursor on the clean face at 400 °C, in rev-vdW-DF2's simulation.", "gases_given_off_less_taken_up_per_nm2": {"TiBr3(g)": 52, "TiBr4(g)": -48, "AlBr3(g)": 11, "AlBr(g)": 0.21}, "left_on_each_nm2": {"Br*": 3.3}, "one_of_its_routes": "1/12 Al3Ti(s) + TiBr4(g) → 1/4 AlBr3(g) + 13/12 TiBr3(g)", "steps": [{"step": "TiBr4(g) → TiBr4*", "values": "as above"}, {"step": "TiBr4* → TiBr3* + Br*", "values": "as above"}, {"step": "TiBr3* → TiBr3(g)", "times": "13/12", "rev-vdW-DF2": [2.74, 2.74, -10.7, -5.8, -2.3], "r²SCAN+rVV10": [2.78, 2.78, -11.1, -6.1, -2.6], "optB88-vdW": [2.71, 2.71, -10.3, -5.5, -2.1], "RPBE": [1.61, 1.61, 1.4, 4.2, 6.1], "log10_prefactor": 18.4}, {"step": "1/3 Al3Ti(s) → 1/3 Ti(s) + Al*", "times": "1/4", "reaction_energy_eV": {"rev-vdW-DF2": 0.56, "r²SCAN+rVV10": 0.66, "optB88-vdW": 0.54, "RPBE": 0.55}}, {"step": "Ti(s) → Ti*", "times": "1/12", "reaction_energy_eV": {"rev-vdW-DF2": 0.8, "r²SCAN+rVV10": 0.58, "optB88-vdW": 0.79, "RPBE": 0.67}}, {"step": "Al* + Br* → AlBr*", "times": "1/4", "rev-vdW-DF2": [-0.22, 0.39, 8.2, 9.0, 9.5], "r²SCAN+rVV10": [-0.28, 0.47, 7.4, 8.3, 8.9], "optB88-vdW": [-0.22, 0.39, 8.3, 9.0, 9.5], "RPBE": [-0.27, 0.39, 8.2, 9.0, 9.5], "bonds_at_the_saddle": "Al–Br 2.91 Å", "log10_prefactor": 12.4}, {"step": "AlBr* + Br* → AlBr2*", "times": "1/4", "rev-vdW-DF2": [-0.33, 0.0, 12.4, 12.4, 12.4], "r²SCAN+rVV10": [-0.33, 0.02, 12.1, 12.1, 12.2], "optB88-vdW": [-0.32, 0.0, 12.4, 12.4, 12.4], "RPBE": [-0.24, 0.06, 11.7, 11.8, 11.9], "bonds_at_the_saddle": "Al–Br 3.17 Å", "log10_prefactor": 12.4}, {"step": "AlBr2* + Br* → AlBr3*", "times": "1/4", "rev-vdW-DF2": [-0.06, 0.03, 11.8, 11.9, 11.9], "r²SCAN+rVV10": [-0.07, 0.05, 11.7, 11.8, 11.8], "optB88-vdW": [-0.08, 0.03, 11.8, 11.9, 11.9], "RPBE": [0.01, 0.13, 10.8, 11.1, 11.2], "bonds_at_the_saddle": "Al–Br 3.06 Å", "log10_prefactor": 12.2}, {"step": "AlBr3* → AlBr3(g)", "times": "1/4", "rev-vdW-DF2": [2.2, 2.2, -5.9, -2.0, 0.7], "r²SCAN+rVV10": [2.27, 2.27, -6.6, -2.6, 0.2], "optB88-vdW": [2.18, 2.18, -5.7, -1.9, 0.8], "RPBE": [1.28, 1.28, 3.9, 6.1, 7.6], "log10_prefactor": 17.3}, {"step": "Ti* + Br* → TiBr*", "times": "1/12", "rev-vdW-DF2": [-0.86, 8.8, 9.4, 9.9], "r²SCAN+rVV10": [-0.97, 0.3, 9.3, 9.9, 10.2], "optB88-vdW": [-0.87, 0.36, 8.7, 9.4, 9.8], "RPBE": [-1.0, 0.31, 9.2, 9.7, 10.1], "bonds_at_the_saddle": "Ti–Br 4.88 Å", "log10_prefactor": 12.5}, {"step": "TiBr* + Br* → TiBr2*", "times": "1/12", "rev-vdW-DF2": [-0.6, 0.13, 11.1, 11.3, 11.5], "r²SCAN+rVV10": [-0.54, 0.14, 11.0, 11.2, 11.4], "optB88-vdW": [-0.59, 0.12, 11.1, 11.3, 11.5], "RPBE": [-0.37, 0.18, 10.5, 10.8, 11.1], "bonds_at_the_saddle": "Ti–Br 3.49 Å", "log10_prefactor": 12.4}, {"step": "TiBr2* + Br* → TiBr3*", "times": "1/12", "note": "Its lowest proposed path had no saddle. Any further barrier is the height of a pose on that path over the lowest one.", "rev-vdW-DF2": [-0.2, 0.07, 12.3, 12.5, 12.7], "r²SCAN+rVV10": [-0.2, 0.06, 12.5, 12.6, 12.8], "optB88-vdW": [-0.2, 0.06, 12.4, 12.6, 12.7], "RPBE": [-0.09, 0.12, 11.7, 12.1, 12.3], "log10_prefactor": 13.1}]}, "by_thermodynamics": {"about": "Each reactant's most favourable overall reaction by itself or with the film, whatever its rate, among the calculated solids and this network's gases, by rev-vdW-DF2's free energy at 300 °C.", "TiBr4": "none", "AlCl3": {"reaction": "AlCl3(g) → 1/2 [AlCl3]2(g)", "electronic energy, and free energy at 200, 300 and 400 °C with each gas at 1 bar, in eV": {"rev-vdW-DF2": [-0.63, -0.22, -0.14, -0.06], "r²SCAN+rVV10": [-0.72, -0.3, -0.23, -0.15], "optB88-vdW": [-0.65, -0.24, -0.16, -0.08], "RPBE": [-0.46, -0.05, 0.03, 0.11]}, "agreement": "The functionals disagree on the sign at 300 °C, where they differ by up to 0.26 eV, or 186% of its mean size."}, "H2": "none"}, "decomposition_in_the_gas": {"method": "Single points in Gaussian bases in our DFT code, on PBE0-D3(BJ) structures, for the single steps that a search with the learned potential OrbMol-v2 found likeliest. Saddles have transition-state theory's rates, and bonds that break without one a ceiling, from rejoining at every collision. The rates are for 10 Pa of the vapour in 100 Pa of N2, and are forward ones alone, so less is lost where the products rejoin. Surfaces, chains and routes of several steps aren't counted, and can be far faster. Against 5 measured rates of silanes' and aluminium alkyls' eliminations at high pressure, the rates were off by a mean factor of 18.1 in ωB97M-V, 19.8 in PBE0-D3(BJ) and 86.0 in r²SCAN-D4. As free-energy barriers, in ωB97M-V, 8 differences between them of over 0.2 eV (0.68 on average) were 29% off, and 100% had the right sign. So ωB97M-V missed our pass mark (tenfold, with differences under 50% off and 85% right in sign). No transition metal's rate was checked, nor the slowing at low pressure. These rates aren't in the simulation.", "TiBr4": {"fastest_at_400_°C": "TiBr4 → TiBr3 + Br", "doubts": ["Some of these results are doubtful; see the notes after them."], "log10 of a ceiling on the calculated channels' forward rate per second at 200, 300 and 400 °C": {"ωB97M-V": [-13.8, -9.1, -5.9], "PBE0-D3(BJ)": [-16.9, -11.6, -7.9], "r²SCAN-D4": [-20.5, -14.4, -10.3], "ωB97M(2)": [-18.9, -13.2, -9.3], "CCSD(T)": [-18.2, -12.6, -8.8]}, "notes_on_the_results": {"doubts": ["ωB97M-V's energy of TiBr4 → TiBr3 + Br is 44 kJ/mol below CCSD(T)'s 334 (both electronic), so the main value is unsure."]}}, "AlCl3": {"fastest_at_400_°C": "AlCl3 → AlCl2 + Cl", "log10 of a ceiling on the calculated channels' forward rate per second at 200, 300 and 400 °C": {"ωB97M-V": [-40.4, -30.4, -24.0], "PBE0-D3(BJ)": [-38.6, -28.8, -22.6], "r²SCAN-D4": [-38.8, -29.1, -22.9], "ωB97M(2)": [-39.3, -29.6, -23.4], "CCSD(T)": [-39.3, -29.6, -23.4]}, "notes_on_the_results": {"doubts": ["The splitting of Al2Cl6 isn't counted as decomposition. In ωB97M-V, 0.134% of the formula units in 10 Pa are single AlCl3 at 100 °C, and 99.8% at 400 °C. The total lacks their reactions with each other, and the oligomers' own channels."]}}, "H2": {"fastest_at_400_°C": "H2 → 2 H", "log10 of a ceiling on the calculated channels' forward rate per second at 200, 300 and 400 °C": {"ωB97M-V": [-39.8, -31.6, -25.8], "PBE0-D3(BJ)": [-38.0, -30.1, -24.5], "r²SCAN-D4": [-39.4, -31.3, -25.6], "ωB97M(2)": [-39.8, -31.6, -25.8], "CCSD(T)": [-40.2, -31.9, -26.1]}}}}, "simulated_growth": {"about": "Simulated every 25 °C. Growth is the metal's atoms a nm² in the last cycle, and counts from 0.15. It's unlimited, as in chemical vapour deposition, if it's over 30 or if a dose of the precursor by itself still deposits over a quarter as much after 200 to 1,900 s of it, on the shared steps, which lack any traps or routes that this cycle's add. That deposit may then still be changing, by tenfold or more. What one reactant deposits otherwise is named at about that share, and etching is a net loss of the metal. Such rates assume an endless supply of gas. Self-limited growth needn't be saturated, since the cycle may clear the residues that stop a reactant by itself. A window is where growth is self-limited, the metal's share of the deposit is within 9 at.% of the film's, the precursor doesn't go on depositing with its residues, and no foreign solid is named. One is named only if it's favoured at the end of every dose (in unlimited growth, of the precursor's), among the elements and the incomplete set of compounds, nearly all binary, that were calculated. The face also has to hold over one atom a nm² of each of its foreign elements, even if only in whole ligands, so a solid may be favoured within a window too. Of several, the one that gains most for each of its atoms is named, though another may be more stable. All four functionals put every checked deposition from a halide, a carbonyl or RuO4 too far uphill, by about half of its enthalpy's mean size, so a lack of growth, or etching, may be false even where they agree.", "doubt": "TiBr3 leaves as fast as its vapour pressure in the model allows at 175 °C in rev-vdW-DF2; 200 to 275 °C in r²SCAN+rVV10; 200 to 250 °C in optB88-vdW. That rate is an upper bound, and the pressure can be several powers of ten off, so any etching, onset or end of growth there is unsure. In rev-vdW-DF2 at 325 to 400 °C a dose converts or removes nearly all of the main solid in the one layer within reach, so with a deeper reach it might go on. Near or below the simulated amounts of Cl*, DFT's layers rebuild the face or react, so their saturation is unsure, and a real face may go on reacting.", "rev-vdW-DF2": {"outcomes": {"50 to 250 °C": "no growth of Al3Ti", "275 to 300 °C": "etching", "325 to 650 °C": "etching; a dose converts or removes nearly all of the main solid within reach, so the amounts may depend on that assumed depth"}, "°C": [100, 150, 200, 250, 300, 350, 400], "Ti in a cycle": [0, 0, -0.067, -0.14, -1.1, -3.8, -3.8], "Al in a cycle": [0, -0.0052, -0.2, -0.42, -3.4, -11, -11], "Ti from the precursor alone": [0, 0, 0, "etches all within reach", "etches all within reach", "etches all within reach", "etches all within reach"], "at_250_°C_where_the_cycles_give_no_growth": {"left_on_each_nm2": {"TiCl4*": 1.0, "AlCl2*": 0.64, "AlCl3*": 0.21, "Cl*": 0.15}}}, "r²SCAN+rVV10": {"outcomes": {"50 °C": "no growth of Al3Ti, with solid Ti7Cl16 favoured", "75 to 225 °C": "no growth of Al3Ti", "250 °C": "etching", "275 to 650 °C": "etching; a dose converts or removes nearly all of the main solid within reach, so the amounts may depend on that assumed depth"}, "°C": [100, 150, 200, 250, 300, 350, 400], "Ti in a cycle": [0, 0, -0.0098, -0.66, -3.8, -3.8, -3.8], "Al in a cycle": [0, 0, -0.029, -2.0, -11, -11, -11], "Ti from the precursor alone": [0, 0, -0.021, "etches all within reach", "etches all within reach", "etches all within reach", "etches all within reach"], "where_the_film_loses_almost_only_Al,_which_can't_last": "75 °C", "at_225_°C_where_the_cycles_give_no_growth": {"left_on_each_nm2": {"TiBr2*": 2.0, "AlCl3*": 1.4, "AlCl2*": 1.4, "TiCl4*": 0.25}}}, "optB88-vdW": {"outcomes": {"50 to 225 °C": "no growth of Al3Ti", "250 to 275 °C": "etching", "300 to 650 °C": "etching; a dose converts or removes nearly all of the main solid within reach, so the amounts may depend on that assumed depth"}, "°C": [100, 150, 200, 250, 300, 350, 400], "Ti in a cycle": [0, 0, -0.0065, -0.26, -3.5, -3.8, -3.8], "Al in a cycle": [0, 0, -0.019, -0.78, -11, -11, -11], "Ti from the precursor alone": [0, 0, 0, "etches all within reach", "etches all within reach", "etches all within reach", "etches all within reach"], "at_225_°C_where_the_cycles_give_no_growth": {"left_on_each_nm2": {"TiBr2*": 1.5, "AlCl2*": 1.0, "TiCl4*": 0.83, "AlCl3*": 0.69}}}, "RPBE": {"outcomes": {"50 to 125 °C": "no growth of Al3Ti", "150 to 175 °C": "etching", "200 to 650 °C": "etching; a dose converts or removes nearly all of the main solid within reach, so the amounts may depend on that assumed depth"}, "°C": [100, 150, 200, 250, 300, 350, 400], "Ti in a cycle": [-0.12, -0.3, -1.8, -3.8, -3.8, -3.8, -3.8], "Al in a cycle": [-0.36, -0.91, -5.3, -11, -11, -11, -11], "Ti from the precursor alone": [0, "etches all within reach", "etches all within reach", "etches all within reach", "etches all within reach", "etches all within reach", "etches all within reach"], "where_the_film_loses_almost_only_Al,_which_can't_last": "50 °C", "at_125_°C_where_the_cycles_give_no_growth": {"left_on_each_nm2": {"TiBr*": 2.1}}}, "rev-vdW-DF2, if every adsorbate crowds every other": {"50 to 250 °C": "no growth of Al3Ti", "275 to 300 °C": "etching", "325 to 650 °C": "etching; a dose converts or removes nearly all of the main solid within reach, so the amounts may depend on that assumed depth"}, "rev-vdW-DF2, if a metal atom can join or leave the film with one halogen, as at a kink": {"50 °C": "no growth of Al3Ti, with solid TiCl2 favoured", "75 to 100 °C": "no growth of Al3Ti", "125 to 225 °C": "no growth of Al3Ti; a dose converts or removes nearly all of the main solid within reach, so the amounts may depend on that assumed depth", "250 to 650 °C": "etching; a dose converts or removes nearly all of the main solid within reach, so the amounts may depend on that assumed depth"}}, "one_simulated_cycle": {"about": "Cycle 3 of rev-vdW-DF2's simulation at 400 °C, on each nm². Only the largest amounts are given.", "doses": [{"dose": "TiBr4", "gases_given_off_less_taken_up": {"TiBr3(g)": 51, "TiBr4(g)": -47, "AlBr3(g)": 10, "AlBr2Cl(g)": 0.67, "AlBr(g)": 0.19, "AlBrCl2(g)": 0.19, "AlCl3(g)": 0.027}, "left_after_its_purge": {"Br*": 3.4}, "change_in_solids": {"Al3Ti(s)": -3.8}}, {"dose": "AlCl3", "gases_given_off_less_taken_up": {"AlCl3(g)": -5.2, "AlBrCl2(g)": 3.3, "AlCl(g)": 1.9, "[AlCl3]2(g)": -0.051, "AlBr2Cl(g)": 0.018}, "left_after_its_purge": {"Cl*": 7.3}, "change_in_solids": {}}, {"dose": "H2", "gases_given_off_less_taken_up": {"HCl(g)": 6.1, "H2(g)": -3.1}, "left_after_its_purge": {"Cl*": 1.1}, "change_in_solids": {}}]}, "simulated_window_up_to_400_°C": {"rev-vdW-DF2": "none", "r²SCAN+rVV10": "none", "optB88-vdW": "none", "RPBE": "none", "agreement": "No functional has one.", "rev-vdW-DF2, if every adsorbate crowds every other": "none", "rev-vdW-DF2, if a metal atom can join or leave the film with one halogen, as at a kink": "none"}}